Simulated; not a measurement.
{"formula": "C4H16In2N2S7Sb2", "space_group": "C2/c", "property": "orbital make-up of the electronic states", "method": {"name": "r²SCAN+rVV10, with Löwdin's projections of the states", "program": "our DFT code", "known_error": "In our tests on 61 crystals, our DFT code and VASP agreed within 0.05 eV on a centre and 1 point on a share nine times in ten, but another choice of orbitals often changes a share by 10 to 60% of itself, and typically moves a centre by 0.1 eV, or by 0.3 for an early metal's d and 0.7 for a metal's p."}, "notes": ["Our DFT code projects the states on free atoms' orbitals, made orthogonal by Löwdin's method, and our own script averages over energy, so counts and shares are approximate.", "A shell's centre is the mean energy of the middle 80% of its filled states, over all its element's atoms, and its marks are the means around their 10% and 90% points. Its count includes its share of the bonds, so a formally empty shell has one too.", "Energies are from the valence-band top, and states are counted down to −12 eV, or −17 for In 5s and Sb 5s. A shell may have gaps between its marks, so its centre is a mean and needn't be a level. Weight in a distant band can pull a mark far out, and the centre too.", "The shares of the highest filled and the lowest empty state are means over any states that are degenerate with them. Those within 0.3 eV can differ, since a flatter band nearby can outweigh that state.", "The rest of the states lies in shells that aren't named, such as most elements' outer s, or in no orbital, as between the atoms.", "These states are calculated without spin–orbit coupling, which would split In 5p and Sb 5p.", "The remaining notes are on the crystal's structure and ground state.", "The gap in r²SCAN+rVV10 is typically 20 to 30% too narrow, by our tests."], "caution": "Some of these results are doubtful; see the notes after them.", "structure": {"cell": {"a": 19.388, "b": 6.973, "c": 16.691, "beta": 123.79}, "sites": [["N", "8f", 0.1914, 0.0756, 0.3499], ["H", "8f", 0.1303, 0.0627, 0.3292], ["H", "8f", 0.1623, 0.1458, 0.212], ["H", "8f", 0.1662, 0.3447, 0.2823], ["H", "8f", 0.1809, 0.1812, 0.7787], ["H", "8f", 0.2223, 0.2053, 0.9044], ["H", "8f", 0.2254, 0.1282, 0.419], ["H", "8f", 0.2147, 0.3935, 0.132], ["H", "8f", 0.2602, 0.2328, 0.3104], ["In", "8f", 0.0451, 0.2685, 0.8933], ["Sb", "8f", 0.0353, 0.2333, 0.4514], ["C", "8f", 0.1952, 0.2102, 0.2836], ["C", "8f", 0.2223, 0.1189, 0.8501], ["S", "4e", 0, 0.9299, 0.25], ["S", "8f", 0.0795, 0.365, 0.6096], ["S", "8f", 0.124, 0.4325, 0.4222], ["S", "8f", 0.1349, 0.034, 0.0211]], "relaxed_in": "r²SCAN+rVV10", "starting_structure": "a measured one from the Crystallography Open Database"}, "values": {"filled_shells": {"N 2p": {"electrons_per_atom": 3.1, "centre_eV": -7.91, "lower_mark_eV": -9.7, "upper_mark_eV": -4.8}, "H 1s": {"electrons_per_atom": 0.6, "centre_eV": -5.77, "lower_mark_eV": -9.1, "upper_mark_eV": -4.6}, "In 5s": {"electrons_per_atom": 0.9, "centre_eV": -6.11, "lower_mark_eV": -12.6, "upper_mark_eV": -3.7}, "In 5p": {"electrons_per_atom": 1.4, "centre_eV": -4.43, "lower_mark_eV": -11.6, "upper_mark_eV": -1.3}, "Sb 5s": {"electrons_per_atom": 1.8, "centre_eV": -7.71, "lower_mark_eV": -13.0, "upper_mark_eV": -0.8}, "Sb 5p": {"electrons_per_atom": 2.3, "centre_eV": -2.85, "lower_mark_eV": -7.9, "upper_mark_eV": -0.6}, "C 2p": {"electrons_per_atom": 3.1, "centre_eV": -5.72, "lower_mark_eV": -8.4, "upper_mark_eV": -4.6}, "S 3p": {"electrons_per_atom": 4.7, "centre_eV": -1.68, "lower_mark_eV": -4.3, "upper_mark_eV": -0.3}}, "shares_within_0.3_eV_of_the_valence_band_top_percent": {"S 3p": 80, "Sb 5p": 8, "Sb 5s": 8, "In 5p": 1, "the rest": 2}, "shares_within_0.3_eV_of_the_conduction_band_bottom_percent": {"Sb 5p": 30, "S 3p": 29, "In 5s": 16, "In 5p": 5, "H 1s": 2, "Sb 5s": 2, "C 2p": 1, "the rest": 14}, "shares_of_the_highest_filled_state_percent": {"S 3p": 79, "Sb 5p": 9, "Sb 5s": 9, "the rest": 2}, "shares_of_the_lowest_empty_state_percent": {"Sb 5p": 40, "S 3p": 28, "In 5s": 8, "In 5p": 5, "Sb 5s": 4, "H 1s": 2, "C 2p": 1, "the rest": 13}}, "ground_state": {"method": "r²SCAN+rVV10", "program": "our DFT code", "energy_above_hull_meV_per_atom": 47, "magnetic_order": "none"}, "notes_on_the_results": {"notes": ["What a shell has below the lowest energy that is counted, as in the 2s bands of N, O and F, is left out, so its count can be short. That limit may run through a band here, so the marks and centres of In 5p may depend on it."]}, "run_times": {"this_property": ["Our DFT code, r²SCAN+rVV10 single point with density of states (66 atoms, 4×4×4 k-mesh, 9×9×9 k-mesh for the density of states): 6.5 min on 16 vCPUs (AMD EPYC)."]}}